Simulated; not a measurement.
{"formula": "Ca2MgIr2", "space_group": "C2/c", "property": "magnetic ordering temperature, exchange couplings and magnons", "method": {"name": "r²SCAN linear response, with a classical Monte Carlo", "program": "The DFT code and UppASD 6.0.2"}, "notes": ["The spins are turned slightly, with all the electrons free to relax, and the energy is mapped on E = −Σ J e·e over pairs of unit vectors, so a positive J favours parallel spins.", "The Curie–Weiss temperature is much rougher than an ordering temperature, and can have the wrong sign where couplings compete.", "A coupling's neighbours are the number of such pairs that an atom of its first site has, on average.", "The values leave out spin–orbit coupling."], "caution": "Some of these results are doubtful; see the notes after them.", "values": {"curie_temperature_K": 62, "mean_field_temperature_K": 124, "curie_weiss_temperature_K": 124, "model_keeps_the_order": true, "magnon_bandwidth_meV": 428, "spin_wave_stiffness_meV_Å2": 777, "exchange_stiffness_pJ_per_m": 1.4, "mean_spins_with_what_they_induce_μB": {"Ir": 0.25}, "chief_couplings": [{"pair": "Ir–Ir", "distance_Å": 2.51, "neighbours": 1, "J_meV": 17.3}, {"pair": "Ir–Ir", "distance_Å": 3.16, "neighbours": 1, "J_meV": 6.1}, {"pair": "Ir–Ir", "distance_Å": 4.35, "neighbours": 2, "J_meV": 0.15}, {"pair": "Ir–Ir", "distance_Å": 4.88, "neighbours": 2, "J_meV": -0.2}, {"pair": "Ir–Ir", "distance_Å": 5.24, "neighbours": 1, "J_meV": -0.39}, {"pair": "Ir–Ir", "distance_Å": 5.67, "neighbours": 2, "J_meV": 1.9}, {"pair": "Ir–Ir", "distance_Å": 5.67, "neighbours": 8, "J_meV": 0.0}]}, "structure": {"cell": {"a": 9.796, "b": 5.671, "c": 8.049, "beta": 103.67}, "sites": [["Ca", "8f", 0.1496, 0.1416, 0.1486], ["Mg", "4e", 0, 0.6103, 0.25], ["Ir", "8f", 0.1391, 0.354, 0.5089]], "relaxed_in": "r²SCAN", "starting_structure": "a calculated one from the Alexandria database"}, "ground_state": {"method": "r²SCAN", "program": "dft", "energy_above_hull_meV_per_atom": 49, "magnetic_order": "ferromagnetic", "kind_of_order_is_decided_in_this_method": false}, "notes_on_the_results": {"notes": ["No d or f shell in it has a moment of over 0.25 μB, so the model takes the atoms with the largest moments for its spins. Such moments needn't act as rigid spins, so its temperatures may be far off.", "In this calculation it is a metal.", "All of one atom's couplings add up to: Ir +32.0 meV. The model fades them out between 12 and 24 Å, and each sum is of the faded ones, though the chief couplings are given whole.", "In the model this order is stable against every small turn, so no spiral, canting or other order lies lower.", "Moments this small change their size as they turn, which the model leaves out, so the temperatures may be wrong by a factor of two or more.", "The magnons are from linear spin-wave theory without anisotropy. Their stiffness is the geometric mean of three principal values that run from 270 to 1900 meV Å². The higher magnons would be broadened by the electrons' spin flips. The model holds these small moments at a fixed size, so its magnons may be far off.", "The response is on a k-mesh of 405 points, with a smearing of 0.1 eV.", "A metal's distant couplings converge slowly. In our test on 142 metals of up to 16 atoms, by the force theorem, a k-mesh 1.5 times as fine, with the couplings faded out by 36 Å, changed the mean-field temperature by a median 1%. It changed those stiffnesses and magnon speeds that we would give as values by a median 3%, and one in ten by over 14%, and it reversed the order's stability against small turns in 9 of the metals.", "The remaining notes are on the crystal's structure and ground state.", "Another structure of this formula, one from Alexandria in space group Immm, lies 34 meV per atom below the crystal.", "The magnetic order is undecided, since the lowest states are too close to rank with confidence. DFT often gives a metal weak moments that the real one lacks, so this one's may not be real."]}, "run_times": {"this_property": ["r²SCAN single point (10 atoms, 75 k-points, spin-polarised, light settings): 20 s on 4 vCPUs (Intel Xeon).", "r²SCAN single point with exchange couplings (10 atoms, 405 k-points, spin-polarised): 5.9 min on 16 vCPUs (Intel Xeon).", "UppASD, classical Heisenberg Monte Carlo temperature scan with the model's ground state and spin waves (4 spins and 2,118 couplings per cell, supercells of some thousands of spins): 9.8 min on 2 vCPUs (AMD EPYC).", "Together these used 1.9 vCPU-hours."]}}